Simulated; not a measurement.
{"formula": "W5Rh6Pt", "space_group": "Immm", "property": "relaxed structure and formation energy", "method": {"name": "r²SCAN", "program": "our DFT code", "known_error": "On alloys and other crystals with few anions or none in our tests, it missed measured formation enthalpies by 0.05 eV per atom and volumes by 1.5% on average. Its competing phases and elements may have used any of our builds. Put on one zero, their energies agreed within 0.13 meV per atom in nine of ten, but about one magnetic run in fifty ended in another state."}, "notes": ["A learned potential took the relaxation's first steps, and DFT finished it. No distortion of lower symmetry was looked for, except any that an order of spins or orbitals brings, so the crystal may be unstable against one.", "The values with spin–orbit coupling rest on a further run, with no atom moved. All the others leave it out. In our tests on six compounds, our DFT code and VASP differed by 0.01 eV per atom on average in the coupling's effect on the formation energy.", "The hull is built from a list of measured and predicted phases of these elements, in the same method. Most of those were relaxed by a learned potential and then loosely by DFT, which in a few left the potential's cell as it was.", "In our tests the cohesive energies of 22 transition metals missed by 0.4 eV per atom on average, and a compound carries its elements' errors in proportion.", "The states at the Fermi level are averaged over about 0.1 eV.", "A label such as W1 counts that element's sites, in the structure's order.", "The formation energy is relative to bcc W, fcc Rh and fcc Pt.", "Our list of phases has no other structure of this formula, so none was compared."], "structure": {"cell": {"a": 3.871, "b": 7.785, "c": 11.623}, "sites": [["W", "2a", 0, 0, 0], ["W", "4i", 0, 0, 0.3304], ["W", "4j", 0.5, 0, 0.1655], ["Rh", "4h", 0, 0.2552, 0.5], ["Rh", "8l", 0, 0.2499, 0.1679], ["Pt", "2d", 0.5, 0, 0.5]], "relaxed_in": "r²SCAN", "before_relaxation": {"source": "a calculated one from the Alexandria database", "space_group": "Immm", "cell": {"a": 3.905, "b": 7.843, "c": 11.726}, "sites": [["W", "2a", 0, 0, 0], ["W", "4i", 0, 0, 0.3304], ["W", "4j", 0.5, 0, 0.1657], ["Rh", "4h", 0, 0.2553, 0.5], ["Rh", "8l", 0, 0.2495, 0.1678], ["Pt", "2d", 0.5, 0, 0.5]]}}, "values": {"formation_energy_eV_per_atom": -0.176, "energy_above_hull_meV_per_atom": 66, "cohesive_energy_eV_per_atom": 6.69, "band_gap_eV": 0.0, "states_at_fermi_level_per_eV_per_atom": 0.54, "unenhanced_sommerfeld_coefficient_mJ_per_K2_per_mol_of_atoms": 1.27, "density_g_per_cm3": 16.42, "volume_Å3_per_atom": 14.59, "magnetic_order": "none", "formation_energy_with_spin_orbit_eV_per_atom": -0.164, "band_gap_with_spin_orbit_eV": 0.0, "states_at_fermi_level_with_spin_orbit_per_eV_per_atom": 0.53, "dimensions_of_bonding": 3, "is_polar": false, "nearest_neighbours_Å": {"W–Rh": 2.71, "Rh–Pt": 2.76}, "neighbours": {"W1": "8 Rh (4 at 2.72 and 4 at 2.75 Å) and 4 W at 2.73 Å [cuboctahedron]", "W2": "8 Rh (2 at 2.71, 4 at 2.75 and 2 at 2.80 Å), 2 W at 2.72 Å and 2 Pt at 2.76 Å [cuboctahedron]", "W3": "8 Rh (2 at 2.71, 4 at 2.74 and 2 at 2.75 Å) and 4 W (2 at 2.72 and 2 at 2.73 Å) [cuboctahedron]", "Rh1": "6 W (2 at 2.71, 2 at 2.72 and 2 at 2.80 Å), 4 Rh at 2.75 Å and 2 Pt at 2.77 Å [cuboctahedron]", "Rh2": "7 W (1 at 2.71, 2 at 2.74 and 4 at 2.75 Å), 4 Rh (2 at 2.72 and 2 at 2.75 Å) and 1 Pt at 2.76 Å [cuboctahedron]", "Pt": "8 Rh (4 at 2.76 and 4 at 2.77 Å) and 4 W at 2.76 Å [cuboctahedron]"}, "shortest_distances_of_other_pairs_Å": {"Pt–Pt": 3.87}, "lowest_mixture_of_other_formulas": [{"formula": "WRh2", "space_group": "Pnma", "share_of_atoms": 0.75, "formation_energy_eV_per_atom": -0.264, "structure_is_from": "Alexandria"}, {"formula": "WPt2", "space_group": "Immm", "share_of_atoms": 0.125, "formation_energy_eV_per_atom": -0.348, "structure_is_from": "the Materials Project"}, {"formula": "W", "share_of_atoms": 0.125}], "energy_above_that_mixture_meV_per_atom": 66}, "notes_on_the_results": {"notes": ["No lower state came from starting with parallel spins."]}, "run_times": {"relaxation_and_ground_state": ["The learned potential PET-MAD, first guess at the structure, which DFT may not use (12 atoms): 15 s on 4 vCPUs (AMD EPYC).", "Our DFT code, r²SCAN single point, 4 runs (12 atoms): from 14 s (189 k-points, light settings) to 25 s (189 k-points, spin-polarised, light settings) on 4 vCPUs (Intel Xeon), summing to 75 s.", "Our DFT code, r²SCAN single point (12 atoms, 540 k-points): 16 s on 16 vCPUs (Intel Xeon).", "Our DFT code, r²SCAN relaxation (12 atoms, 288 k-points, 5 steps): 17 s on 16 vCPUs (Intel Xeon).", "Our DFT code, r²SCAN single point with band energies (12 atoms, 288 k-points, bands at 192 k-points): 26 s on 16 vCPUs (Intel Xeon).", "Our DFT code, r²SCAN single point with density of states (12 atoms, 135 k-points, 1,080-point k-mesh for the density of states): 12 s on 16 vCPUs (Intel Xeon).", "Our DFT code, r²SCAN+SOC single point with density of states (12 atoms, 135 k-points, 1,080-point k-mesh for the density of states): 29 s on 16 vCPUs (AMD EPYC).", "Together these used 33 vCPU-minutes."]}}